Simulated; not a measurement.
{"formula": "Ca2Sc4As3O2", "space_group": "I4/mmm", "property": "relaxed structure and formation energy", "method": {"name": "r²SCAN", "program": "dft", "known_error": "On compounds other than oxides and halides in our tests, it missed measured formation enthalpies by 0.06 eV per atom and volumes by 1.6% on average. Its competing phases and elements may have used any of our builds. Put on one zero, their energies agreed within 0.13 meV per atom in nine of ten, but about one magnetic run in fifty ended in another state."}, "notes": ["A learned potential took the relaxation's first steps, and DFT finished it. No distortion of lower symmetry was looked for, except any that an order of spins or orbitals brings, so the crystal may be unstable against one.", "The hull is built from a list of measured and predicted phases of these elements, in the same method. Most of those were relaxed by a learned potential and then loosely by DFT, which in a few left the potential's cell as it was.", "In our tests the cohesive energies of 22 transition metals missed by 0.4 eV per atom on average, and a compound carries its elements' errors in proportion.", "The states at the Fermi level are averaged over about 0.1 eV.", "A label such as As1 counts that element's sites, in the structure's order.", "Our list of phases has no other structure of this formula, so none was compared."], "values": {"formation_energy_eV_per_atom": -2.079, "energy_above_hull_meV_per_atom": 21, "cohesive_energy_eV_per_atom": 5.22, "band_gap_eV": 0.0, "states_at_fermi_level_per_eV_per_atom": 0.39, "unenhanced_sommerfeld_coefficient_mJ_per_K2_per_mol_of_atoms": 0.91, "density_g_per_cm3": 4.15, "volume_Å3_per_atom": 18.78, "magnetic_order": "none", "dimensions_of_bonding": 3, "is_polar": false, "nearest_neighbours_Å": {"Sc–O": 2.15, "Ca–O": 2.42, "Sc–As": 2.78}, "neighbours": {"Ca": "1 O at 2.42 Å and 5 As at 3.07 Å [CaOAs₅ octahedron, angles 79 to 101°]", "Sc": "2 O at 2.15 Å (167° apart), 4 As (2 at 2.78 and 2 at 2.96 Å), 5 Sc (4 at 3.01 and 1 at 3.58 Å) and 2 Ca at 3.41 Å [ScO₂As₄ octahedron, angles 84 to 100°]", "As1": "8 Sc at 2.78 Å", "As2": "4 Sc at 2.96 Å and 5 Ca at 3.07 Å", "O": "4 Sc at 2.15 Å and 1 Ca at 2.42 Å"}, "shortest_distances_of_other_pairs_Å": {"Ca–Ca": 3.9}, "lowest_mixture_of_other_formulas": [{"formula": "Sc3As2", "space_group": "Pnma", "share_of_atoms": 0.455, "formation_energy_eV_per_atom": -1.324, "structure_is_from": "the Materials Project"}, {"formula": "Ca4As2O", "space_group": "I4/mmm", "share_of_atoms": 0.318, "formation_energy_eV_per_atom": -1.953, "structure_is_from": "the Materials Project"}, {"formula": "Sc2O3", "space_group": "Ia-3", "share_of_atoms": 0.227, "formation_energy_eV_per_atom": -3.857, "structure_is_from": "the Materials Project"}], "energy_above_that_mixture_meV_per_atom": 21}, "structure": {"cell": {"a": 4.264, "c": 22.724}, "sites": [["Ca", "4e", 0, 0, 0.3043], ["Sc", "8g", 0, 0.5, 0.0787], ["As", "2a", 0, 0, 0], ["As", "4e", 0, 0, 0.1692], ["O", "4e", 0, 0, 0.4106]], "relaxed_in": "r²SCAN", "before_relaxation": {"source": "a calculated one from the Alexandria database", "space_group": "I4/mmm", "cell": {"a": 4.291, "c": 22.849}, "sites": [["Ca", "4e", 0, 0, 0.3041], ["Sc", "8g", 0, 0.5, 0.0787], ["As", "2a", 0, 0, 0], ["As", "4e", 0, 0, 0.1691], ["O", "4e", 0, 0, 0.4106]]}}, "notes_on_the_results": {"notes": ["Through its 5 As and 1 O, Ca shares faces with 4 Sc, edges with 8 Ca, and corners with 4 Ca (Ca–As–Ca 157°) and 12 Sc. Through its 4 As and 2 O, Sc shares faces with 2 Ca and 4 Sc, edges with 3 Sc, and corners with 6 Ca and 8 Sc (Sc–O/As–Sc 114 to 180°).", "The formation energy is relative to fcc Ca, hcp Sc (ferromagnetic in r²SCAN, unlike the real metal; the moments lower that metal by about 40 meV per Sc atom), black As (not its usual form) and O₂ molecules.", "No lower state came from starting with parallel or opposed spins. The first, coarse run had moments, which died in the relaxation."]}, "run_times": {"relaxation_and_ground_state": ["The learned potential PET-MAD, first guess at the structure, which DFT may not use (11 atoms): 15 s on 4 vCPUs (AMD EPYC).", "r²SCAN single point, 10 runs: from 8 s (11 atoms, 49 k-points, spin-polarised) to 22 s (22 atoms, 72 k-points, spin-polarised, light settings) on 4 vCPUs (AMD EPYC), summing to 2.6 min.", "r²SCAN single point (22 atoms, 72 k-points, spin-polarised, light settings): 11 s on 16 vCPUs (AMD EPYC).", "r²SCAN relaxation, 2 runs (11 atoms, 243 k-points, spin-polarised, 6 steps): 15 to 19 s each on 16 vCPUs (AMD EPYC).", "r²SCAN single point with band energies (11 atoms, 243 k-points, bands at 106 k-points): 10 s on 16 vCPUs (AMD EPYC).", "Together these used 26 vCPU-minutes."]}}